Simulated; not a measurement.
{"formula": "MgSn2O2(PO4)2", "space_group": "Fdd2", "property": "relaxed structure and formation energy", "method": {"name": "r²SCAN", "program": "dft", "known_error": "On oxides and halides in our tests, it missed measured formation enthalpies by 0.07 eV per atom and volumes by 1% on average. Its competing phases and elements may have used any of our builds. Put on one zero, their energies agreed within 0.13 meV per atom in nine of ten, but about one magnetic run in fifty ended in another state."}, "notes": ["A learned potential took the relaxation's first steps, and DFT finished it. No distortion of lower symmetry was looked for, except any that an order of spins or orbitals brings, so the crystal may be unstable against one.", "The values with spin–orbit coupling rest on a further run, with no atom moved. All the others leave it out.", "The hull is built from a list of measured and predicted phases of these elements, in the same method. Most of those were relaxed by a learned potential and then loosely by DFT, which in a few left the potential's cell as it was.", "A label such as O1 counts that element's sites, in the structure's order.", "The gap in r²SCAN is typically 20 to 30% too narrow, by our tests."], "values": {"formation_energy_eV_per_atom": -2.23, "energy_above_hull_meV_per_atom": 93, "cohesive_energy_eV_per_atom": 5.12, "band_gap_eV": 3.62, "gap_is_direct": true, "least_direct_gap_eV": 3.62, "density_g_per_cm3": 4.34, "volume_Å3_per_atom": 12.33, "magnetic_order": "none", "formation_energy_with_spin_orbit_eV_per_atom": -2.226, "band_gap_with_spin_orbit_eV": 3.63, "least_direct_gap_with_spin_orbit_eV": 3.63, "dimensions_of_bonding": 3, "is_polar": true, "nearest_neighbours_Å": {"P–O": 1.53, "Mg–O": 1.93, "Sn–O": 1.95}, "neighbours": {"Mg": "6 O (2 at 1.93, 2 at 2.00 and 2 at 2.65 Å)", "Sn": "6 O at 1.95 to 2.29 Å [SnO₆ octahedron, uneven bonds, angles 77 to 101°]", "P": "4 O (2 at 1.53, 1 at 1.54 and 1 at 1.56 Å)", "O1 and O5": "1 P at 1.53 to 1.54 Å and 1 Sn at 2.04 Å (P–O–Sn 126 to 141°)", "O2": "2 Sn at 1.95 and 1.99 Å and 1 Mg at 2.00 Å", "O3": "1 P at 1.53 Å, 1 Sn at 2.17 Å (P–O–Sn 139°) and 1 Mg at 2.65 Å", "O4": "1 P at 1.56 Å, 1 Mg at 1.93 Å and 1 Sn at 2.29 Å"}, "shortest_distances_of_other_pairs_Å": {"Mg–Sn": 2.99, "Sn–Sn": 3.59}, "lowest_mixture_of_other_formulas": [{"formula": "Mg2P2O7", "space_group": "P2_1/c", "share_of_atoms": 0.367, "formation_energy_eV_per_atom": -2.772, "structure_is_from": "the Materials Project"}, {"formula": "SnP2O7", "space_group": "P-1", "share_of_atoms": 0.333, "formation_energy_eV_per_atom": -2.238, "structure_is_from": "the Materials Project"}, {"formula": "SnO2", "space_group": "P4_2/mnm", "share_of_atoms": 0.3, "formation_energy_eV_per_atom": -1.869, "structure_is_from": "the Materials Project"}], "energy_above_that_mixture_meV_per_atom": 93}, "structure": {"cell": {"a": 12.255, "b": 16.591, "c": 7.275}, "sites": [["Mg", "8a", 0, 0, 0], ["Sn", "16b", 0.1093, 0.1111, 0.3636], ["P", "16b", -0.0001, 0.2936, 0.2292], ["O", "16b", 0.0032, 0.1537, 0.5567], ["O", "16b", 0.013, 0.422, 0.7088], ["O", "16b", 0.0212, 0.348, 0.3959], ["O", "16b", 0.0955, 0.2321, 0.2148], ["O", "16b", 0.1062, 0.2559, 0.7471]], "relaxed_in": "r²SCAN", "before_relaxation": {"source": "a calculated one from the Alexandria database", "space_group": "Fdd2", "cell": {"a": 12.413, "b": 16.732, "c": 7.367}, "sites": [["Mg", "8a", 0, 0, 0], ["Sn", "16b", 0.1097, 0.1106, 0.3671], ["P", "16b", 0.0003, 0.2946, 0.2315], ["O", "16b", 0.0028, 0.1528, 0.5596], ["O", "16b", 0.0126, 0.4226, 0.711], ["O", "16b", 0.0207, 0.3497, 0.3969], ["O", "16b", 0.0957, 0.2333, 0.2174], ["O", "16b", 0.1053, 0.255, 0.7503]]}}, "notes_on_the_results": {"notes": ["Through its 6 O, Mg shares faces with 2 Sn, and corners with 2 Sn and 4 P. Through its 6 O, Sn shares a face with 1 Mg, and corners with 1 Mg, 2 Sn (Sn–O–Sn 131°) and 4 P. Through its 4 O, P shares corners with 2 Mg and 4 Sn.", "The formation energy is relative to hcp Mg, grey Sn, black P (measured enthalpies usually start from red P or else from white P, which lies higher) and O₂ molecules.", "No moments survive from a start with parallel spins.", "The band gap is direct, at Γ."]}, "run_times": {"relaxation_and_ground_state": ["The learned potential PET-MAD, first guess at the structure, which DFT may not use (30 atoms): 19 s on 4 vCPUs (AMD EPYC).", "r²SCAN single point, 2 runs (30 atoms): 13 s (16 k-points) and 38 s (32 k-points, spin-polarised) on 4 vCPUs (AMD EPYC).", "r²SCAN single point (30 atoms, 108 k-points): 17 s on 16 vCPUs (AMD EPYC).", "r²SCAN relaxation (30 atoms, 32 k-points, 6 steps): 15 s on 16 vCPUs (AMD EPYC).", "r²SCAN single point with band energies (30 atoms, 32 k-points, bands at 64 k-points): 31 s on 16 vCPUs (AMD EPYC).", "r²SCAN single point with band energies (30 atoms, 32 k-points, bands at 4 k-points): 19 s on 4 vCPUs (AMD EPYC).", "r²SCAN+SOC single point with band energies (30 atoms, 16 k-points, bands at 9 k-points): 22 s on 16 vCPUs (AMD EPYC).", "Together these used 29 vCPU-minutes."]}}